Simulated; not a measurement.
{"fragment": "CF2C(O)O", "formula": "C2O2F2", "face": "Ir(111)", "about": "Part of a network of reactions for the thermal atomic layer deposition of Ir on itself. The slab was cut from the crystal at rev-vdW-DF2's lattice (a = 3.859 Å), and is 11.1 Å thick, with its lowest 67% of atoms held. In rev-vdW-DF2's tests of this slab with Cl, CO and an adatom, a finer k-mesh than the energies' moved an energy of adsorption by up to 0.02 eV (1.0%), a wider cell (where the site was the same) by 0.05 eV (2.3%), and more held layers by 0.06 eV (2.9%), where the percentages are of those energies' mean size.", "method": "Plane-wave PAW DFT. rev-vdW-DF2 made the structures and vibrations, from starts that learned potentials proposed, and r²SCAN+rVV10, optB88-vdW and RPBE are single points on those structures. optB88-vdW is close kin to rev-vdW-DF2, so their agreement shows little, and RPBE has no dispersion, so it binds large fragments too weakly. A star marks what is adsorbed. Each fragment is alone in its cell on a clean face, where a film that grows is crowded and rough. Energies are electronic, with no zero-point energy unless they say so. The slab is Ir96, with its lowest 64 atoms held, in a cell of 1.03 nm² by 27.5 Å, with a dipole correction. Its k-mesh is 2×2 shifted for structures and 3×3 shifted for energies, which are extrapolated from a Gaussian smearing of 0.2 eV. Each energy had a search for lower electronic states. rev-vdW-DF2's also tested for a magnet, and the other methods have spin only where it found one. Free molecules and solids were relaxed in rev-vdW-DF2 too, in cells and meshes of their own, and each method has one cutoff for them and the slab. Atoms count as bonded within 1.22 times the sum of their covalent radii plus 0.1 Å, and hollows of different stacking aren't told apart. Wavenumbers are with the slab held still, so by the reduced mass the stretch of a bond to one of its atoms is too low, by up to about half where that atom is much the lighter.", "search": "The learned potential PET-MAD relaxed 112 starts, which were made by docking it at random sites. It then tried 96 changes to the lowest. Another learned potential relaxed 144 more starts. DFT relaxed 2 of the proposed structures.", "known_errors": ["Against 9 binding energies of H, O and small molecules on Ru, Rh and Ir, derived from measurements, the mean absolute error was 0.33 eV (29% of the mean size) in rev-vdW-DF2, 0.49 (43%) in r²SCAN+rVV10, 0.33 (29%) in optB88-vdW and 0.29 (25%) in RPBE. In rev-vdW-DF2, all of them were too strong. RPBE's error is mostly that of NH₃ and two alkanes, which it binds too weakly or not at all. In rev-vdW-DF2, 7 differences between them of over 0.2 eV (0.61 on average) were 25% off, and 100% had the right sign. So rev-vdW-DF2 missed our pass mark (0.2 eV and 25%, with differences under 50% off and 85% right in sign). Trends between faces are barely tested. No measured case had a halogen, a precursor or a large ligand, or was on Mo or a compound.", "A random 75 early fragments were searched again, about three times as hard and from another seed. In rev-vdW-DF2 that found a state over 0.1 eV lower (3% of a mean formation energy) in 6 of them, by at most 0.8 eV. The larger ones among them had had about 50 to 65 starts on PET-MAD, where later ones have 112."], "first_starts_that_became_something_else_on_PET-MAD": {"cyclo[C(O)CF2O]*": 2, "CF2CO* + O*": 1}, "formation_energy_eV": {"reaction": "2 H2O(g) + 2 CH4(g) + 2 HF(g) → CF2C(O)O* + 7 H2(g)", "rev-vdW-DF2": 3.99, "r²SCAN+rVV10": 4.01, "optB88-vdW": 3.84, "RPBE": 5.7, "range": "1.86 eV, 42% of their mean size (0.17 eV without RPBE)", "signs": "agree"}, "in_rev-vdW-DF2": {"bonded": "O to 1 Ir (×2); C to 1 Ir", "bonds_to_the_slab_Å": {"O1–Ir(s)": [2.11], "O3–Ir(s)": [2.11], "C4–Ir(s)": [2.1]}, "own_bonds_Å": {"O1–C2": 1.29, "C2–O3": 1.29, "C2–C4": 1.53, "C4–F5": 1.36, "C4–F6": 1.36}, "bader_charge_e": -0.77, "bader_charges_e": {"O1": -1.04, "C2": 1.5, "O3": -1.04, "C4": 1.06, "F5": -0.63, "F6": -0.63}, "work_function_eV": {"clean": 5.75, "with_it": 6.02}, "d_band_centre_of_the_bonded_atoms_when_clean_eV": -2.13, "largest_move_of_a_slab_atom_Å": 0.13, "wavenumbers_cm-1": "63 86 123 214 219 256 302 327 386 505 535 591 701 802 1052 1067 1225 1346", "poses_and_their_eV_above_it_on_the_structures_mesh": [["O to 1 Ir (×2); C to 1 Ir", 0.0], ["O to 1 Ir; C to 1 Ir", 0.32]], "structure_Å": "O1 0.00 0.00 2.13; C2 -1.14 0.60 2.19; O3 -2.27 0.00 2.13; C4 -1.14 2.13 2.20; F5 -2.23 2.64 2.83; F6 -0.04 2.64 2.83; Ir(s) 0.27 -0.11 0.04; Ir(s) -2.56 -0.11 0.04; Ir(s) -1.15 2.33 0.12"}, "run_times": ["a search for a fragment's poses with the learned potential PET-MAD (102 atoms): 746 s on 16 vCPUs (AMD EPYC).", "relaxations with a learned potential, and not DFT (102 atoms): 21 s on one shared H100.", "rev-vdW-DF2 relaxation of a slab, 3 runs (96 to 102 atoms): 58 to 255 s each on 16 vCPUs (AMD EPYC, Intel Xeon).", "rev-vdW-DF2 single point on a slab, with a search for lower electronic states, 3 runs (96 to 102 atoms): 30 to 1,505 s each on 16 vCPUs (AMD EPYC, Intel Xeon).", "r²SCAN+rVV10 single point on a slab, with a search for lower electronic states, 2 runs (96 to 102 atoms): 206 to 295 s each on 16 vCPUs (AMD EPYC).", "optB88-vdW single point on a slab, with a search for lower electronic states, 2 runs (96 to 102 atoms): 52 to 92 s each on 16 vCPUs (AMD EPYC).", "RPBE single point on a slab, with a search for lower electronic states, 2 runs (96 to 102 atoms): 39 to 71 s each on 16 vCPUs (AMD EPYC).", "rev-vdW-DF2 force constants of an adsorbate by finite differences in the DFT code (102 atoms): 1,045 s on 16 vCPUs (AMD EPYC)."]}